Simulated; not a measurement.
{"reaction": "BBr3(PMe3) → BBr3 + PMe3", "what": "Loss of PMe3 from tribromo(trimethylphosphine)boron as a neutral molecule, in the gas", "ligands": {"PMe3": "trimethylphosphine"}, "about": "Each species is calculated as one uncharged molecule in vacuum, in its lowest form found, whatever its form in a real solid, liquid or vapour. Molecules are chosen to fill series, and some have never been made.", "series": ["Loss of PMe3 from MBr3(PMe3) as a neutral molecule, in the gas", "Loss of L from BBr3L as a neutral molecule, in the gas", "Loss of PMe3 from B(PMe3)Z3 as a neutral molecule, in the gas"], "method": {"program": "The DFT code, in Gaussian basis sets, with all electrons and scalar relativity (X2C).", "structures": "Shapes, conformers and spins were searched with the learned potential OrbMol-v2. The lowest few of each spin were then relaxed in PBE0-D3(BJ), which also gave the harmonic vibrations. That used x2c-TZVPPall on C and H, and the energies' basis on other atoms.", "energies": "Single points on those structures, each with a search for lower electronic states, in x2c-TZVPPall (quadruple zeta from K on) with added diffuse functions, and with no counterpoise correction. Open shells are unrestricted, and so is a singlet where that lowers it. Each species has the spin that is lowest in ωB97M-V, which is the main method. ωB97M(2) is a double hybrid.", "CCSD(T)": "On restricted Hartree–Fock orbitals, in x2c-TZVPPall, plus MP2's change on going to x2c-QZVPPall with added diffuse functions. Hf to Hg instead have cc-pwCVTZ-PP and cc-pwCVQZ-PP, with core potentials. The valence is correlated, with any shells just under it, and the rest is frozen. It isn't extrapolated to a complete basis.", "thermal_terms": "An ideal gas at 1 bar, of rigid rotors with PBE0-D3(BJ)'s unscaled harmonic vibrations. The entropy of modes under about 100 cm⁻¹ is damped by Grimme's formula. Only one conformer counts, so entropies and free energies of floppy molecules are rough. All the methods share these terms, and the spin–orbit shift.", "charges_and_bond_orders": "Intrinsic charges and spin populations come from the DFT code's own form of intrinsic atomic orbitals, and bond orders are Wiberg–Mayer indices in similar orbitals.", "spin_orbit_coupling": "Only degenerate radicals' first-order lowering is counted, from their PBE0 orbitals, or for a free atom from the DFT code's built-in PBE atom."}, "check_against_measurements": "On 25 measured binding enthalpies of neutral ligands (mostly CO on transition metals, and amines and ethers on group 13), ωB97M-V is off by a mean of 13 kJ/mol (12%), and misses the marks that were set beforehand. Its changes between like molecules are 52% off, and 23 of the 27 clear ones have the right sign. The other methods' mean errors are PBE0-D3(BJ) 14% (a miss), r²SCAN-D4 17% (a miss), ωB97M(2) 27% (a miss), CCSD(T) 9.9% on 18. CCSD(T)'s leaves out 2 cases with a free Cu atom or opposed spins, withheld by a rule made after this check showed that such values can be far off.", "check_of_the_search": "Of 139 random reactions that were searched again, with 2.5 times the effort and other random starts, 0 of 263 species and 2 of 32 saddles came out over 4 kJ/mol lower. The largest fall in a barrier was 41 kJ/mol (13%). The reaction enthalpies moved by a mean of 0.1 kJ/mol (0.04%). That leaves out 1 whose repeat hadn't ended.", "products_less_reactants": {"enthalpy_at_298_K_kJ_per_mol": {"ωB97M-V": 145.8, "PBE0-D3(BJ)": 161.3, "r²SCAN-D4": 148.9, "ωB97M(2)": 147.9, "CCSD(T)": 147.4}, "agreement": "The 5 values agree on its sign. They span 16 kJ/mol, or 11% of ωB97M-V's.", "its_parts_kJ_per_mol": {"ωB97M-V electronic energy": 153.8, "spin–orbit shift": 0.0, "PBE0-D3(BJ) zero-point energy": -7.1, "heating to 298 K": -0.9}, "PBE0-D3(BJ)_entropy_at_298_K_J_per_mol_K": 170, "ωB97M-V_Gibbs_energy_at_1_bar_kJ_per_mol": {"298 K": 95, "500 K": 59, "700 K": 23}, "D3(BJ)_dispersion's_part_of_PBE0's_value_kJ_per_mol": 27.2}, "the_broken_bond_in_PBE0-D3(BJ)": {"ligand": "PMe3", "distances_Å": {"B–P": 1.942}, "bond_order": 0.9, "relaxed_force_constant_N_per_m": 220, "ligand's_intrinsic_charge_e": 0.75, "ligand's_Bader_charge_e": 0.33, "electronic_energy_to_part_the_unrelaxed_fragments_kJ_per_mol": 296, "their_relaxation_afterwards_kJ_per_mol": {"the rest": -101, "the ligand": -27}}, "ceilings_on_the_rate": {"method": "A rough ceiling, as no path was searched: the equilibrium constant, times the rate at which the two products would rejoin if every collision of hard spheres 5 Å across did so, and at most kT/h. A barrier to rejoining, a change of spin or the need to line up makes the real rate lower, perhaps by powers of ten. It's the forward rate alone, in the high-pressure limit, so a small molecule at a reactor's pressure can be far slower, and a surface far faster. The rates aren't checked against measurements, and an error of 10 kJ/mol changes one 8-fold at 300 °C. The methods share their entropies, whose error can be tenfold too, and isn't in the spread.", "200 °C": {"log10_of_the_rate_per_s": {"ωB97M-V": 2.7, "PBE0-D3(BJ)": 1.0, "r²SCAN-D4": 2.3, "ωB97M(2)": 2.4, "CCSD(T)": 2.5}, "spread_across_methods_in_powers_of_ten": 1.7, "in_ωB97M-V": {"set_by": "the products' parting", "ΔH_kJ_per_mol": 143, "log10_of_the_prefactor_of_exp(−ΔH/RT)_per_s": 18.5}}, "300 °C": {"log10_of_the_rate_per_s": {"ωB97M-V": 5.5, "PBE0-D3(BJ)": 4.1, "r²SCAN-D4": 5.2, "ωB97M(2)": 5.3, "CCSD(T)": 5.3}, "spread_across_methods_in_powers_of_ten": 1.4, "in_ωB97M-V": {"set_by": "the products' parting", "ΔH_kJ_per_mol": 142, "log10_of_the_prefactor_of_exp(−ΔH/RT)_per_s": 18.4}}, "400 °C": {"log10_of_the_rate_per_s": {"ωB97M-V": 7.4, "PBE0-D3(BJ)": 6.2, "r²SCAN-D4": 7.2, "ωB97M(2)": 7.3, "CCSD(T)": 7.3}, "spread_across_methods_in_powers_of_ten": 1.2, "in_ωB97M-V": {"set_by": "the products' parting", "ΔH_kJ_per_mol": 140, "log10_of_the_prefactor_of_exp(−ΔH/RT)_per_s": 18.3}}}, "species": [{"species": "BBr3(PMe3)", "name": "tribromo(trimethylphosphine)boron", "formula": "C3H9BBr3P", "spin": "singlet", "starts_relaxed": {"by the learned potential": 32, "by DFT, until clearly higher": 1}, "in_PBE0-D3(BJ)": {"bonds_to_the_centre": [{"ligand": "Br", "count": 3, "distances_Å": {"B–Br": 2.002}, "bond_order": 0.96, "relaxed_force_constant_N_per_m": 181, "ligand's_intrinsic_charge_e": -0.17}, {"ligand": "PMe3", "count": 1, "distances_Å": {"B–P": 1.942}, "bond_order": 0.9, "relaxed_force_constant_N_per_m": 220, "ligand's_intrinsic_charge_e": 0.75}], "angles_degrees": {"Br–B–Br": [113], "Br–B–P": [106]}, "centre's_charge_e": {"intrinsic": -0.26, "Bader": 1.38}, "dipole_moment_D": 7.13, "highest_filled_level_eV": -7.22, "orbital_gap_eV": 6.61, "zero_point_energy_kJ_per_mol": 318.2, "entropy_at_298_K_J_per_mol_K": 469, "strongest_harmonic_infrared_bands_[cm⁻¹,km/mol]": [[649, 238], [763, 22], [969, 65], [993, 90], [1312, 48]], "atoms_Å": "B 0.000 0.000 0.000; Br 1.209 0.818 -1.371; Br -1.684 -0.731 -0.799; Br -0.350 1.222 1.546; C -0.002 -2.377 1.983; P 0.962 -1.525 0.724; C 1.354 -2.728 -0.557; C 2.516 -1.027 1.485; H 0.549 -3.230 2.378; H -0.228 -1.675 2.784; H -0.939 -2.713 1.537; H 0.425 -3.067 -1.014; H 1.962 -2.241 -1.319; H 1.894 -3.577 -0.136; H 3.130 -0.531 0.733; H 2.302 -0.319 2.285; H 3.043 -1.893 1.885"}}, {"species": "BBr3", "name": "boron tribromide", "formula": "BBr3", "spin": "singlet", "starts_relaxed": {"by the learned potential": 16, "by DFT, until clearly higher": 3}, "in_PBE0-D3(BJ)": {"bonds_to_the_centre": [{"ligand": "Br", "count": 3, "distances_Å": {"B–Br": 1.894}, "bond_order": 1.24, "relaxed_force_constant_N_per_m": 291, "ligand's_intrinsic_charge_e": 0.02}], "angles_degrees": {"Br–B–Br": [120]}, "centre's_charge_e": {"intrinsic": -0.05, "Bader": 1.67}, "dipole_moment_D": 0.0, "highest_filled_level_eV": -8.27, "orbital_gap_eV": 6.2, "zero_point_energy_kJ_per_mol": 15.8, "entropy_at_298_K_J_per_mol_K": 324, "strongest_harmonic_infrared_bands_[cm⁻¹,km/mol]": [[834, 570]], "atoms_Å": "B 0.000 0.000 0.000; Br 0.045 -1.893 -0.015; Br -1.156 0.911 1.192; Br 1.111 0.983 -1.178"}}, {"species": "PMe3", "name": "trimethylphosphine", "formula": "C3H9P", "smiles": "CP(C)C", "spin": "singlet"}], "run_times": ["search over shapes, conformers and spins, with the learned potential OrbMol-v2, 3 runs (4 to 17 atoms): 16 to 81 s each on 4 vCPUs (AMD EPYC).", "PBE0-D3(BJ) relaxations and vibrations, in the DFT code (17 atoms): 307 s on 8 vCPUs (AMD EPYC).", "single points in four functionals, with PBE0's charges and bond orders, in the DFT code (17 atoms): 169 s on 8 vCPUs (AMD EPYC).", "PBE0-D3(BJ) relaxations and vibrations, in the DFT code, 2 runs (4 to 13 atoms): 23 to 361 s each on 4 vCPUs (AMD EPYC).", "single points in four functionals, with PBE0's charges and bond orders, in the DFT code, 2 runs (4 to 13 atoms): 56 to 73 s each on 4 vCPUs (AMD EPYC).", "CCSD(T) in a triple-zeta basis, and MP2 in a quadruple-zeta one, in the DFT code (17 atoms): 19 s on one H200.", "CCSD(T) in a triple-zeta basis, and MP2 in a quadruple-zeta one, in the DFT code (4 atoms): 27 s on 8 vCPUs (AMD EPYC).", "CCSD(T) in a triple-zeta basis, and MP2 in a quadruple-zeta one, in the DFT code (13 atoms): 18 s on 16 vCPUs (AMD EPYC).", "PBE0-D3(BJ) single points of the two unrelaxed fragments, in the DFT code (4 atoms): 9 s on 8 vCPUs (AMD EPYC)."]}